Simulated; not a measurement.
{"series": "the O 1s line of O that is bonded to one Si and one Zr at an interface, from that of the orthorhombic Hf₀.₅Zr₀.₅O₂ there, by the stack", "what_changes": "the stack, and the atom's own place and strain", "about": "These values are gathered from the members' own records, and the series may have further members that aren't given here. A pair of members is compared in the methods that have both. The methods disagree on it if two put it in opposite orders, each by more than any stated margin, and it's otherwise too close to tell if one is within that margin. Signs are counted likewise. A percentage is null where the mean size is within the margin. Agreement between methods doesn't show that they're right.", "quantities": [{"quantity": "its shift, in eV", "methods_and_checks": ["XPS binding energies by ΔSCF in VASP 6.6.1, with plane waves to 420 eV and PAW potentials, in the screened hybrid HSE06, the meta-GGA r²SCAN and the GGA PBEsol, each self-consistent. A binding energy is the total energy with one core electron taken from one atom, less the ground state's, with the atoms held. The valence electrons relax about the hole. The hole is spherical and has no spin, and the other core electrons are frozen, so there are no multiplets, spin–orbit splittings, satellites or widths. The structures were relaxed beforehand in our DFT code's HSE06. The runs have the one k-point (¼, ¼, ¼). The electron leaves the cell, and the hole's periodic images are removed by this study's own solution of Komsa and Pasquarello's model, with the layers' calculated optical permittivities. That leaves a lone hole at its nearest interface, with the thick layer on each side going on for ever, and with any layer of under 8.5 Å between them as it is. No layer has free carriers. Each binding energy is calculated as a difference from the same line in a gas, and put on an absolute scale by the measured O 1s at 539.9 eV in H₂O (as given in Huang, J. Chem. Theory Comput., 20, 7990, 2024). A shift uses no measured value. The valence edge of orthorhombic Hf₀.₅Zr₀.₅O₂ is its bulk's, at the layer's middle in the clean stack, in each functional's own bands, and a crystal's includes spin–orbit coupling. Its distance from this cell's last filled level is our DFT code's, with r²SCAN's for PBEsol. A measurement from the Fermi level is higher by that level's height over the edge. Against measurements, this study's HSE06 values (r²SCAN's at metals) were off on average by 0.32 eV (28.4%) in 55 shifts of atoms at interfaces or defects (with the right sign in 50 of the 51 of 0.3 eV or more), 0.33 eV (12.1%) in 16 shifts between layers (with the right sign in 16 of the 16 of 0.3 eV or more) and 0.42 eV (42% of a typical shift of 1 eV) in 38 lines counted from another element's or from a metal's Fermi level. Our marks are 25% with nine right signs in ten for each of the first two groups, and 0.5 eV for the third. By those, the first misses. Without GeO₂'s values, whose miss led us to change Ge's PAW file, the first group was 0.29 eV (26.6%) off, and the first misses. 49 more measured values have no calculated one. A measured peak's assignment to a bonding is itself often inferred, and some were measured on another shell, as Ga's and Ge's 3d. Of the shifts in the first two groups, O's 12 were 0.50 eV (32.1%) off. As a test of the frozen core, HSE06's shifts between gas molecules were set against all-electron ΔSCF in PySCF: O 1s was, on average over 15 shifts, 0.02 eV (1%) off. Each value is one atom's, in one small model, and atoms of one bonding differ by a few tenths of an eV in a glass. The core is frozen but for the hole."], "members": [{"member": "O208 in a stack of orthorhombic Hf₀.₅Zr₀.₅O₂(100) on amorphous SiO₂, 0.9 Å into the amorphous SiO₂ from interface 2", "HSE06": -0.44, "r²SCAN": -0.39, "PBEsol": -0.38}, {"member": "O250 in a stack of orthorhombic Hf₀.₅Zr₀.₅O₂(100) on amorphous SiO₂, at interface 1", "HSE06": 0.4, "r²SCAN": 0.45, "PBEsol": 0.38}], "agreement": {"margin": 0.1, "all methods": {"on_each_member's_sign": {"agree": 2, "disagree": 0}, "on_each_pair's_order": {"agree": 1, "disagree": 0}}, "r²SCAN against HSE06": {"on_each_member's_sign": {"agree": 2, "disagree": 0}, "on_each_pair's_order": {"agree": 1, "disagree": 0}, "mean_difference": 0.05, "mean_absolute_difference_as_percent_of_the_mean_size": 11.9, "mean_absolute_difference_in_changes_between_members_as_percent_of_their_mean_size": 0.0}, "PBEsol against HSE06": {"on_each_member's_sign": {"agree": 2, "disagree": 0}, "on_each_pair's_order": {"agree": 1, "disagree": 0}, "mean_difference": 0.02, "mean_absolute_difference_as_percent_of_the_mean_size": 9.5, "mean_absolute_difference_in_changes_between_members_as_percent_of_their_mean_size": 9.5}}}]}